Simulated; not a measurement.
{"formula": "Ba2LaAg5O6", "space_group": "C2/m", "property": "refractive index and optical absorption", "method": {"name": "r²SCAN by independent particles, moved to HSE06's gap, without excitons, local fields, phonons or spin–orbit coupling", "program": "dft", "known_error": "In our tests on 54 crystals with direct gaps over 1.2 eV, it missed the refractive index measured below the gap by 3% on average, while Abbe numbers were about a quarter too high, and absorption near the edge was often only half the measured."}, "notes": ["r²SCAN misplaces the f levels of La, so the transitions from or to them are unreliable.", "The onsets share the error of HSE06's gap. In our tests on 80 compounds of Cu or Ag, HSE06 missed the measured gap by 0.35 eV on average, and was usually too narrow.", "The remaining notes are on the crystal's structure and ground state.", "r²SCAN puts Cu's and Ag's filled d levels too high, so such a compound's gap is typically 0.8 to 1.5 eV too narrow, and can close."], "values": {"refractive_index_at_long_wavelengths": 2.36, "electronic_permittivity": 5.55, "refractive_index_at_589_nm": 2.59, "refractive_index_at_589_nm_by_polarisation": {"along b": 2.41, "at 47° from a": 2.55, "at 33° from c": 2.81}, "birefringence_at_long_wavelengths": 0.204, "birefringence_at_589_nm": 0.391, "abbe_number": null, "onset_of_direct_absorption_at_1_per_μm_eV": 2.46, "onset_above_band_gap_eV": 0.42, "onset_of_direct_absorption_at_10_per_μm_eV": 2.65, "direct_absorption_at_589_nm_per_μm": 0, "efficiency_of_an_ideal_solar_cell_0.5_μm_thick_by_direct_absorption_percent": 10.8}, "structure": {"cell": {"a": 12.708, "b": 3.675, "c": 10.502, "beta": 103.43}, "sites": [["Ag", "2a", 0, 0, 0], ["Ag", "4i", 0.0208, 0, 0.7547], ["Ag", "4i", 0.3405, 0, 0.0597], ["Ba", "4i", 0.276, 0, 0.6986], ["La", "2d", 0, 0.5, 0.5], ["O", "4i", 0.1105, 0, 0.4394], ["O", "4i", 0.1548, 0, 0.1088], ["O", "4i", 0.3756, 0, 0.2887]], "relaxed_in": "r²SCAN", "starting_structure": "a calculated one from the Open Quantum Materials Database"}, "ground_state": {"method": "r²SCAN", "program": "dft", "energy_above_hull_meV_per_atom": 91, "magnetic_order": "none"}, "notes_on_the_results": {"notes": ["Every transition is moved up by 0.86 eV, which makes the least direct gap 2.42 eV, as in HSE06. The band gap in HSE06 is 2.04 eV, and without phonons nothing is absorbed between the two.", "The transition across r²SCAN's least direct gap, at Γ, is weak: its Kane energy 2|p|²/m is 0.22 eV, as a mean over polarisations. The first transition at that point whose mean Kane energy is 1 eV or more lies 2.97 eV higher.", "Some polarisation reaches 1 per μm at 2.43 eV, and at 2.58 eV all of them do, a spread of 0.15 eV. The first polarisation lies along b and the last at 46° from a, 90° apart.", "Up to 9 eV, the mean ε₂, smoothed by 0.1 eV, has peaks of 4.0 at 3.2 eV, 4.0 at 3.9 eV and 4.9 at 6.6 eV.", "The mean index rises by 0.4396 from 656 to 486 nm, for an Abbe number of 3.6, which doesn't count, since the crystal absorbs at or near those wavelengths.", "Sunlight (AM1.5G) offers 13.6 mA/cm² above the band gap of 2.04 eV, of which a film 500 nm thick on a mirror, with no reflection at its front, absorbs 6.8 by direct transitions. With only the radiative loss of a perfect absorber with that gap, a film's efficiency would be 10.8%. With so indirect a gap a real film also absorbs with a phonon's help, as silicon does, and could be far more efficient."]}, "run_times": {"this_property": ["HSE06 single point with band energies (14 atoms, 96 k-points, bands at 5 k-points): 44 s on 16 vCPUs (AMD EPYC).", "r²SCAN single point with independent-particle optics (14 atoms, 80 k-points, 40-point k-mesh for the optics, 152 bands, k·p interpolation between the k-points): 68 s on 4 vCPUs (AMD EPYC).", "r²SCAN single point with independent-particle optics (14 atoms, 80 k-points, 1 k-point for the optics, 44 empty bands): 29 s on 4 vCPUs (AMD EPYC).", "Together these used 18 vCPU-minutes."]}}